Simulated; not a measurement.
{"formula": "SrTe3O8", "space_group": "C2/c", "property": "relaxed structure and formation energy", "method": {"name": "r²SCAN", "program": "our DFT code", "known_error": "On oxides and halides in our tests, it missed measured formation enthalpies by 0.07 eV per atom and volumes by 1% on average. Its competing phases and elements may have used any of our builds. Put on one zero, their energies agreed within 0.13 meV per atom in nine of ten, but about one magnetic run in fifty ended in another state."}, "notes": ["A learned potential took the relaxation's first steps, and DFT finished it. No distortion of lower symmetry was looked for, except any that an order of spins or orbitals brings, so the crystal may be unstable against one.", "The values with spin–orbit coupling rest on a further run, with no atom moved. All the others leave it out. In our tests on six compounds, our DFT code and VASP differed by 0.01 eV per atom on average in the coupling's effect on the formation energy.", "The hull is built from a list of measured and predicted phases of these elements, in the same method. Most of those were relaxed by a learned potential and then loosely by DFT, which in a few left the potential's cell as it was.", "A label such as Te1 counts that element's sites, in the structure's order.", "The formation energy is relative to fcc Sr (ferromagnetic in r²SCAN, unlike the real metal; the moments lower that metal by about 8 meV per Sr atom), trigonal Te and O₂ molecules.", "The gap in r²SCAN is typically 20 to 30% too narrow, by our tests."], "values": {"formation_energy_eV_per_atom": -1.535, "energy_above_hull_meV_per_atom": 0, "cohesive_energy_eV_per_atom": 4.15, "band_gap_eV": 3.07, "gap_is_direct": false, "least_direct_gap_eV": 3.11, "density_g_per_cm3": 5.71, "volume_Å3_per_atom": 14.51, "magnetic_order": "none", "formation_energy_with_spin_orbit_eV_per_atom": -1.519, "band_gap_with_spin_orbit_eV": 3.03, "least_direct_gap_with_spin_orbit_eV": 3.08, "dimensions_of_bonding": 3, "is_polar": false, "nearest_neighbours_Å": {"Te–O": 1.87, "Sr–O": 2.49}, "neighbours": {"Sr": "8 O at 2.49 to 2.67 Å", "Te1": "6 O (2 at 1.87, 2 at 1.96 and 2 at 2.00 Å) [TeO₆ octahedron, angles 87 to 93°]", "Te2": "4 O at 1.91 to 2.13 Å", "O1 and O3": "2 Te at 1.95 to 2.06 Å (120 to 134° apart) and 1 Sr at 2.66 to 2.67 Å", "O2": "1 Te at 1.87 Å and 1 Sr at 2.52 Å", "O4": "2 Te at 1.91 and 2.13 Å (105° apart) and 1 Sr at 2.49 Å"}, "lowest_mixture_of_other_formulas": [{"formula": "TeO2", "space_group": "P4_32_12", "share_of_atoms": 0.5, "formation_energy_eV_per_atom": -1.056, "structure_is_from": "the Materials Project"}, {"formula": "SrTeO4", "space_group": "Pbcn", "share_of_atoms": 0.5, "formation_energy_eV_per_atom": -1.962, "structure_is_from": "the Materials Project"}], "energy_above_that_mixture_meV_per_atom": -25}, "measured": ["Measured on SrTe3O8 (P42/m): volume 13.15 Å³/atom (295 K, diffraction)."], "structure": {"cell": {"a": 12.897, "b": 5.966, "c": 10.019, "beta": 115.41}, "sites": [["Sr", "4e", 0, 0.4393, 0.25], ["Te", "4a", 0, 0, 0], ["Te", "8f", 0.2117, 0.0932, 0.857], ["O", "8f", 0.0826, 0.2078, 0.6623], ["O", "8f", 0.0938, 0.2336, 0.1112], ["O", "8f", 0.1043, 0.078, 0.4062], ["O", "8f", 0.1891, 0.3905, 0.9098]], "relaxed_in": "r²SCAN", "before_relaxation": {"source": "a guess, made by putting other elements into another crystal's structure, and relaxing or resizing it with learned potentials", "space_group": "C2/c", "cell": {"a": 12.746, "b": 6.001, "c": 10.081, "beta": 115.82}, "sites": [["Sr", "4e", 0, 0.4348, 0.25], ["Te", "4a", 0, 0, 0], ["Te", "8f", 0.2148, 0.0951, 0.8573], ["O", "8f", 0.0848, 0.2124, 0.6597], ["O", "8f", 0.098, 0.2318, 0.1141], ["O", "8f", 0.1031, 0.076, 0.4033], ["O", "8f", 0.1871, 0.3895, 0.9099]]}}, "notes_on_the_results": {"notes": ["Through its 8 O, Sr shares edges with 4 Te, and corners with 6 Te. Through its 6 O, Te1 shares edges with 2 Sr, and corners with 2 Sr and 4 Te (Te–O–Te 120 to 134°). Through its 4 O, Te2 shares edges with 1 Sr and 1 Te, and corners with 2 Sr and 2 Te (Te–O–Te 120 to 134°).", "Another structure of this formula, a measured one (COD 2213325) in space group P4_2/m, is level with the crystal, and its volume is about 8% smaller.", "The relaxed crystal is itself among the listed phases, one built by analogy with a form of CaTe₃O₈.", "No moments survive from a start with parallel spins.", "The band gap is indirect, from a point near k = (0.92, 0, −0.25) to the zone-boundary point k = (1, 0, 0). At their nearest, the two edges' k-points lie 0.20 Å⁻¹ apart. The least direct gap lies at the zone-boundary point k = (1, 0, 0). Here k is in the reciprocal axes of the conventional cell."]}, "run_times": {"relaxation_and_ground_state": ["The learned potential PET-MAD, first guess at the structure, which DFT may not use (24 atoms): 16 s on 4 vCPUs (AMD EPYC).", "Our DFT code, r²SCAN single point, 2 runs (24 atoms): 11 s (24 k-points) and 22 s (30 k-points, spin-polarised) on 4 vCPUs (AMD EPYC).", "Our DFT code, r²SCAN single point (24 atoms, 120 k-points): 10 s on 16 vCPUs (AMD EPYC).", "Our DFT code, r²SCAN relaxation (24 atoms, 30 k-points, 8 steps): 14 s on 16 vCPUs (AMD EPYC).", "Our DFT code, r²SCAN single point with band energies, 2 runs (24 atoms, 30 k-points): 13 s (bands at 78 k-points) and 13 s (bands at 31 k-points) on 16 vCPUs (AMD EPYC).", "Our DFT code, r²SCAN+SOC single point with band energies (24 atoms, 24 k-points, bands at 12 k-points): 20 s on 16 vCPUs (AMD EPYC).", "Together these used 22 vCPU-minutes."]}}